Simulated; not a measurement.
{"formula": "Mg7Zn2In2", "space_group": "C2/m", "property": "relaxed structure and formation energy", "method": {"name": "r²SCAN", "program": "dft", "known_error": "On alloys and other crystals with few anions or none in our tests, it missed measured formation enthalpies by 0.05 eV per atom and volumes by 1.5% on average. Its competing phases and elements may have used any of our builds. Put on one zero, their energies agreed within 0.13 meV per atom in nine of ten, but about one magnetic run in fifty ended in another state."}, "notes": ["A learned potential took the relaxation's first steps, and DFT finished it. No distortion of lower symmetry was looked for, except any that an order of spins or orbitals brings, so the crystal may be unstable against one.", "The hull is built from a list of measured and predicted phases of these elements, in the same method. Most of those were relaxed by a learned potential and then loosely by DFT, which in a few left the potential's cell as it was.", "The states at the Fermi level are averaged over about 0.1 eV.", "A label such as Mg1 counts that element's sites, in the structure's order.", "The formation energy is relative to hcp Mg, hcp Zn and tetragonal In.", "Our list of phases has no other structure of this formula, so none was compared."], "structure": {"cell": {"a": 7.128, "b": 8.461, "c": 8.063, "beta": 106.37}, "sites": [["Mg", "2a", 0, 0, 0], ["Mg", "4i", 0.1261, 0, 0.3831], ["Mg", "8j", 0.209, 0.3143, 0.1711], ["Zn", "4i", 0.385, 0, 0.1709], ["In", "4h", 0, 0.3108, 0.5]], "relaxed_in": "r²SCAN", "before_relaxation": {"source": "a calculated one from the Alexandria database", "space_group": "C2/m", "cell": {"a": 7.543, "b": 8.62, "c": 7.616, "beta": 105.22}, "sites": [["Mg", "2a", 0, 0, 0], ["Mg", "4i", 0.1472, 0, 0.4074], ["Mg", "8j", 0.2048, 0.3149, 0.1767], ["Zn", "4i", 0.3763, 0, 0.1575], ["In", "4h", 0, 0.3108, 0.5]]}}, "values": {"formation_energy_eV_per_atom": -0.05, "energy_above_hull_meV_per_atom": 76, "cohesive_energy_eV_per_atom": 1.84, "band_gap_eV": 0.0, "states_at_fermi_level_per_eV_per_atom": 0.36, "unenhanced_sommerfeld_coefficient_mJ_per_K2_per_mol_of_atoms": 0.85, "density_g_per_cm3": 3.78, "volume_Å3_per_atom": 21.21, "magnetic_order": "none", "dimensions_of_bonding": 3, "is_polar": false, "nearest_neighbours_Å": {"Mg–Zn": 2.7, "Zn–In": 3.01}, "neighbours": {"Mg1": "2 Zn at 2.70 Å and 10 Mg (2 at 2.96, 4 at 3.17 and 4 at 3.21 Å) [icosahedron]", "Mg2": "1 Zn at 2.85 Å, 6 Mg at 2.95 to 3.37 Å and 4 In (2 at 3.01 and 2 at 3.02 Å)", "Mg3": "3 Zn (1 at 2.79, 1 at 2.94 and 1 at 3.08 Å), 2 In at 3.06 and 3.39 Å and 7 Mg at 3.14 to 3.44 Å", "Zn": "8 Mg at 2.70 to 3.08 Å and 2 In at 3.01 Å", "In": "2 Zn at 3.01 Å, 8 Mg at 3.01 to 3.39 Å and 1 In at 3.20 Å"}, "shortest_distances_of_other_pairs_Å": {"Zn–Zn": 3.58}, "lowest_mixture_of_other_formulas": [{"formula": "Mg3In", "space_group": "Pm-3m", "share_of_atoms": 0.727, "formation_energy_eV_per_atom": -0.111, "structure_is_from": "the Materials Project"}, {"formula": "MgZn2", "space_group": "P6_3/mmc", "share_of_atoms": 0.273, "formation_energy_eV_per_atom": -0.165, "structure_is_from": "the Materials Project"}], "energy_above_that_mixture_meV_per_atom": 76}, "notes_on_the_results": {"notes": ["No moments survive from a start with parallel spins."]}, "run_times": {"relaxation_and_ground_state": ["The learned potential PET-MAD, first guess at the structure, which DFT may not use (11 atoms): 17 s on 4 vCPUs (AMD EPYC).", "r²SCAN single point, 2 runs (11 atoms): 12 s (144 k-points, light settings) and 15 s (45 k-points, spin-polarised) on 4 vCPUs (AMD EPYC).", "r²SCAN single point, 2 runs (11 atoms): 8 s (144 k-points, spin-polarised, light settings) and 9 s (384 k-points) on 16 vCPUs (AMD EPYC).", "r²SCAN relaxation, 2 runs (11 atoms): 11 s (192 k-points, 6 steps) and 16 s (384 k-points, 4 steps) on 16 vCPUs (AMD EPYC).", "r²SCAN single point with band energies (11 atoms, 245 k-points, bands at 275 k-points): 15 s on 16 vCPUs (AMD EPYC).", "Together these used 19 vCPU-minutes."]}}